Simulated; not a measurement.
{"formula": "Ba2Pd2Sn", "space_group": "Fdd2", "property": "Bader charges", "method": {"name": "r²SCAN, with Bader's analysis of the density", "program": "our DFT code", "known_error": "In our tests on over 100 crystals, our DFT code's and VASP's mean charges of an element differed by 0.01 e in the median, and by about 0.3 e at most, in perchlorates, where our DFT code's match a calculation with all the electrons."}, "notes": ["A Bader charge is not an oxidation state: in a salt it's usually smaller, and in an alloy it also counts how the atoms share the space.", "Our own script averages the atoms' charges, and gives any maximum of the density on a bond between two like atoms of a non-metal or metalloid to those atoms.", "Electrons between the atoms, as in an electride, count as an atom's unless the density has a maximum there.", "The values leave out spin–orbit coupling."], "caution": "The crystal's structure or ground state is in some doubt; see the notes after the results.", "values": {"mean_charges_e": {"Ba": 1.19, "Pd": -0.93, "Sn": -0.51}, "mean_basin_volumes_Å3": {"Ba": 28.2, "Pd": 27.2, "Sn": 31.8}}, "structure": {"cell": {"a": 11.088, "b": 16.568, "c": 6.209}, "sites": [["Ba", "16b", 0.0807, 0.2013, 0], ["Pd", "16b", 0.0878, 0.1258, 0.4996], ["Sn", "8a", 0, 0, 0.2612]], "relaxed_in": "r²SCAN", "starting_structure": "a calculated one, made by putting other elements into a structure from the Materials Project or the Crystallography Open Database and relaxing it with the learned potential PET-OMat"}, "ground_state": {"method": "r²SCAN", "program": "our DFT code", "energy_above_hull_meV_per_atom": 0, "magnetic_order": "none"}, "notes_on_the_results": {"notes": ["The remaining notes are on the crystal's structure and ground state.", "Learned potentials relaxed some other structures of this formula and put them higher, and DFT didn't calculate them, so one may still be lower.", "The ground state's bands, in r²SCAN, touch or overlap only slightly, and that functional can close a real gap."]}, "run_times": {"this_property": ["Our DFT code, r²SCAN single point with Bader charges (10 atoms, 324 k-points): 59 s on 4 vCPUs (AMD EPYC)."]}}